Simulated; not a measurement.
{"formula": "CaAgZn2", "space_group": "Cmcm", "property": "orbital make-up of the electronic states", "method": {"name": "r²SCAN, with Löwdin's projections of the states", "program": "our DFT code", "known_error": "In our tests on 61 crystals, our DFT code and VASP agreed within 0.05 eV on a centre and 1 point on a share nine times in ten, but another choice of orbitals often changes a share by 10 to 60% of itself, and typically moves a centre by 0.1 eV, or by 0.3 for an early metal's d and 0.7 for a metal's p."}, "notes": ["Our DFT code projects the states on free atoms' orbitals, made orthogonal by Löwdin's method, and our own script averages over energy, so counts and shares are approximate.", "A shell's centre is the mean energy of the middle 80% of its filled states, over all its element's atoms, and its marks are the means around their 10% and 90% points. Its count includes its share of the bonds, so a formally empty shell has one too.", "In our tests against measurement (in arXiv:1505.05245 and arXiv:2007.11150), r²SCAN put the d states of Zn and Cd 1.6 to 3.2 eV too high.", "Energies are from the Fermi level, and states are counted down to −12 eV, or −17 for Zn 3d. A shell may have gaps between its marks, so its centre is a mean and needn't be a level. Weight in a distant band can pull a mark far out, and the centre too.", "Densities of states are of both spins, and are converged to about 5%, except beside narrow peaks and in dips. Those at the Fermi level are averaged over about 0.1 eV, so beside a steep edge they take in its tail.", "The empty d shell of Ca is projected on for the shares, and not for the counts.", "The d shell of Ca is wide enough to take in part of the neighbours' states, so its weight at the Fermi level can be too high."], "caution": "Some of these results are doubtful; see the notes after them.", "structure": {"cell": {"a": 4.6, "b": 10.04, "c": 6.829}, "sites": [["Ca", "4c", 0, 0.087, 0.25], ["Ag", "4c", 0, 0.7906, 0.25], ["Zn", "8f", 0, 0.3779, 0.0647]], "relaxed_in": "r²SCAN", "starting_structure": "a calculated one from the Alexandria database"}, "values": {"filled_shells": {"Ag 4d": {"electrons_per_atom": 9.9, "centre_eV": -5.24, "lower_mark_eV": -6.1, "upper_mark_eV": -4.7}, "Zn 3d": {"electrons_per_atom": 10.0, "centre_eV": -7.47, "lower_mark_eV": -7.8, "upper_mark_eV": -7.0}}, "states_at_the_fermi_level_per_eV_per_atom": 0.51, "mean_states_per_eV_per_atom_in_ranges_from_the_fermi_level": {"−1.5 to 0 eV": 0.35, "−0.3 to 0 eV": 0.47, "0 to 0.3 eV": 0.52, "0 to 1.5 eV": 0.41}, "shares_at_the_fermi_level_percent": {"Ca 3d": 34, "Ag 4d": 2, "Zn 3d": 1, "the rest": 63}, "states_at_the_fermi_level_per_eV_per_atom_of_its_element": {"Ca 3d": 0.69, "Ag 4d": 0.036, "Zn 3d": 0.007}}, "ground_state": {"method": "r²SCAN", "program": "our DFT code", "energy_above_hull_meV_per_atom": 30, "magnetic_order": "none"}, "notes_on_the_results": {"notes": ["Within 1.5 eV of the Fermi level the density of states, per eV and atom and averaged over about 0.1 eV, is highest (0.52) at +0.10 eV. It stays above half of that from −0.93 to +1.18 eV. Within 1.5 eV of the Fermi level it is lowest (0.23) at +1.40 eV.", "The rest of the states lies in shells that aren't named, such as most elements' outer s, or in no orbital, as between the atoms. At the Fermi level it is so large that the named shells are a poor description. Most metals' empty p shells aren't projected on, so their neighbours' counts and shares take in part of that weight."]}, "run_times": {"this_property": ["Our DFT code, r²SCAN single point with density of states, 2 runs (8 atoms, 405 k-points, 2,560-point k-mesh for the density of states): 19 to 20 s each on 16 vCPUs (AMD EPYC).", "Of these, the runs added for the analysis of the shells (methods run: r²SCAN) used 5.3 vCPU-minutes.", "Of these, the runs added for the analysis of the Fermi level (methods run: r²SCAN) used 5.1 vCPU-minutes.", "A calculation may also rest on runs that weren't added for it."]}}